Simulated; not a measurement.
{"formula": "Ni3FeSe4", "space_group": "P-43m", "property": "magnetocrystalline anisotropy and orbital moments", "method": {"name": "r²SCAN with spin–orbit coupling, by second variation with a local stand-in for r²SCAN's exchange–correlation kernel in the spins' response", "program": "dft", "known_error": "We haven't tested its orbital moments against measurements."}, "notes": ["In the calculated order, spins are opposed in all of the Fe–Ni pairs at 2.69 Å and in none of the Ni–Ni pairs at 3.80 Å. The real crystal's pattern can be another.", "Orbital moments are means over a site's atoms, within atomic spheres, in second variation, and positive where parallel to the atom's spin.", "The finest k-mesh has 256 points, with 94 empty bands and a smearing of 0.1 eV.", "The remaining notes are on the crystal's structure and ground state.", "Without a U, r²SCAN can turn an insulating sulfide or selenide with moments into a metal, as r²SCAN did GaV₄S₈ in our tests, though most such metals had no gap in HSE06 either.", "r²SCAN can give a metal moments that are too large, or that the real one lacks, and can choose the wrong order."], "structure": {"cell": {"a": 5.376}, "sites": [["Ni", "3c", 0, 0.5, 0.5], ["Fe", "1b", 0.5, 0.5, 0.5], ["Se", "4e", 0.2481, 0.2481, 0.2481]], "relaxed_in": "r²SCAN", "starting_structure": "a calculated one from the Open Quantum Materials Database"}, "values": {"anisotropy_constant_MJ_per_m3": null, "orbital_moments_μB": {"spins along a": {"Ni": 0.061, "Fe": 0.05}}}, "ground_state": {"method": "r²SCAN", "program": "dft", "energy_above_hull_meV_per_atom": 37, "magnetic_order": "ferrimagnetic"}, "notes_on_the_results": {"notes": ["Spin–orbit coupling is added to the collinear state by second variation. In r²SCAN the spin moments within atomic spheres are Ni −0.70, Fe 2.71, Se −0.08 μB.", "The crystal and its order are cubic, so to second order in the coupling no direction is favoured. The fourth-order constant that is left isn't calculated. In a metal it is usually some hundredths of a MJ/m³, but can be much more where an atom has a large orbital moment."]}, "run_times": {"this_property": ["r²SCAN single point with force-theorem magnetic anisotropy (8 atoms, 256 k-points, spin-polarised): 80 s on 4 vCPUs (AMD EPYC)."]}}